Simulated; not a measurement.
{"formula": "InZr2(PO4)3", "space_group": "R-3c", "property": "electric field gradients and quadrupole couplings", "method": {"name": "r²SCAN", "program": "dft", "known_error": "In our tests on 74 crystals, 83 quadrupole couplings of various elements lay typically 10% from the measured ones, and within 25% four times in five, though small ones can be far off."}, "notes": ["The gradients are for atoms at rest. Vzz is the tensor's principal value of largest size. A coupling is the size of eQVzz/h, for the isotope's tabulated quadrupole moment Q (Stone, IAEA, INDC(NDS)-0833, 2021). A site's number counts its element's sites in the structure's order.", "Spin–orbit coupling is left out, which can move the gradients at and beside In. In our tests it moved some heavy elements' by next to nothing, and Bi's in Bi₂Se₃ by over half.", "The remaining notes are on the crystal's structure and ground state.", "The gap in r²SCAN is typically 20 to 30% too narrow, by our tests."], "caution": "Some of these results are doubtful; see the notes after them.", "structure": {"cell": {"a": 8.738, "c": 24.357}, "sites": [["In", "6b", 0, 0, 0], ["Zr", "12c", 0, 0, 0.1506], ["P", "18e", 0.2858, 0, 0.25], ["O", "36f", 0.0261, 0.2005, 0.9019], ["O", "36f", 0.0491, 0.2122, 0.2002]], "relaxed_in": "r²SCAN", "starting_structure": "a guess, made by putting other elements into another crystal's structure, and relaxing or resizing it with learned potentials"}, "values": {"sites": {"In": {"Vzz_1e21_V_per_m2": -4.68, "asymmetry": 0.0, "Vzz_axis": "along c", "isotope": "115In", "quadrupole_coupling_size_MHz": 87.3, "highest_NQR_line_MHz": 14.5}, "Zr": {"Vzz_1e21_V_per_m2": -2.28, "asymmetry": 0.0, "isotope": "91Zr", "quadrupole_coupling_size_MHz": 9.72, "highest_NQR_line_MHz": 2.92}, "P": {"Vzz_1e21_V_per_m2": -0.46, "asymmetry": 1.0}, "O1": {"Vzz_1e21_V_per_m2": 9.13, "asymmetry": 0.15, "isotope": "17O", "quadrupole_coupling_size_MHz": 5.65, "highest_NQR_line_MHz": 1.69}, "O2": {"Vzz_1e21_V_per_m2": 9.09, "asymmetry": 0.06, "isotope": "17O", "quadrupole_coupling_size_MHz": 5.63, "highest_NQR_line_MHz": 1.69}}}, "ground_state": {"method": "r²SCAN", "program": "dft", "energy_above_hull_meV_per_atom": 0, "magnetic_order": "none"}, "notes_on_the_results": {"notes": ["By Löwdin's projections, In's p orbital along the axis of Vzz holds 0.23 electrons, and the two across it 0.13 each on average. These counts move charge from anions to cations, so they compare only between sites with like neighbours, and to about 0.03 electron. In our tests an imbalance of under 0.2 electron followed the gradient poorly.", "Where the asymmetry is near 1, Vzz's sign and axis say little."]}, "run_times": {"this_property": ["r²SCAN single point with electric field gradients (36 atoms, 108 k-points): 9 s on 16 vCPUs (AMD EPYC).", "r²SCAN single point (36 atoms, 108 k-points): 15 s on 16 vCPUs (AMD EPYC).", "Together these used 6.4 vCPU-minutes."]}}